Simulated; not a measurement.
{"formula": "SmOF", "space_group": "R-3m", "property": "point defect", "of": {"defect": "S on F's site"}, "method": {"name": "r²SCAN supercell at one k-point, searched from several starting structures in PBEsol, corrected for its size, and set against HSE06's band edges", "program": "VASP 6.6.1, with our DFT code for the band edges and the permittivity, and pydefect 0.10.1 for the correction", "known_error": "Twenty-four acceptors' levels were 0.26 eV from measured ones on average, and mostly too deep; formation energies were 0.5 eV off for Schottky and Frenkel pairs, nearly all in halides, and a like calculation of neutral oxygen vacancies was 0.8 eV off."}, "notes": ["Charges from +3 to −1 were calculated, in a supercell of 66 atoms whose images lie 10.3 Å apart. There, at one mean-value k-point, away from Γ, VASP relaxed 17 defect structures with PBEsol, and then, with r²SCAN, the best at each charge that the defect held. A relaxation stops, often at its first step in the second functional, once it is predicted to gain under 4 meV more in the first or 8 meV in the second, and that gain is counted. One that runs out of steps may have up to 50 meV left. The size correction (after Kumagai and Oba) uses a static permittivity of 11.7 to 12.7 by axis.", "Aligned by the mean electrostatic potential, HSE06's valence-band top lies 0.71 eV below r²SCAN's, and its conduction-band bottom 0.40 eV above r²SCAN's, whose gap is 5.13 eV with the supercell's settings. The 4f electrons of Sm are held in the core, so any band edge, level or trapping that they would bring is left out. Unless it is said below, a deep level stays put while those edges move, so its depth changes by that edge's shift.", "The competing phases have Sm only as trivalent, so a real phase with another valence could raise the defect's least cost.", "The remaining notes are on the crystal's structure and ground state.", "Sm is calculated as trivalent, with its 4f electrons held in the core, so their moment and levels are left out. Its PAW file is pslibrary's, regenerated with an added f projector that was set by agreement with VASP.", "Sm's empty 4f level may really lie below the conduction band, and narrow the gap.", "The gap in r²SCAN is usually too narrow, unless a real 4f level lies inside it."], "caution": "Some of these results are doubtful; see the notes after them.", "values": {"host_band_gap_eV": 6.24, "stable_charges": [3, 1, -1], "further_charges_may_be_stable": true, "transition_levels": [{"charges": "+3/+1", "above_valence_band_eV": 1.49, "below_conduction_band_eV": 4.75}, {"charges": "+1/-1", "above_valence_band_eV": 2.33, "below_conduction_band_eV": 3.91}], "formation_energy_with_fermi_level_at_valence_band_top_eV": {"+3": -1.97, "+2": -0.16, "+1": 1.01, "0": 3.68, "-1": 5.67}, "formation_energy_with_fermi_level_in_mid_gap_eV": 2.55, "growth_for_these_energies": {"favours_the_defect": "most", "chemical_potentials_from_elements_at_0_K_eV": {"S": -0.1, "F": -3.89}, "in_equilibrium_with": ["solid SmF₃ from the Materials Project", "solid Sm₂O₂(SO₄) (structure by analogy)", "solid Sm₂O₂S from the Materials Project"]}, "capture_of_a_carrier": {"charge_before": 0, "captures": "electron", "zero_phonon_line_eV": 4.24, "relaxation_energy_eV": 1.2, "mean_phonon_energy_meV": 48, "huang_rhys_factor": 24.9, "classical_barrier_to_nonradiative_capture_eV": 1.92, "emission_peak_if_radiative_eV": 3.04, "emission_width_at_300_K_eV": 0.66}}, "structure": {"cell": {"a": 3.898, "c": 19.401}, "sites": [["Sm", "6c", 0, 0, 0.2419], ["O", "6c", 0, 0, 0.1215], ["F", "6c", 0, 0, 0.3697]], "relaxed_in": "r²SCAN", "starting_structure": "a calculated one from the Materials Project"}, "ground_state": {"method": "r²SCAN", "program": "our DFT code", "energy_above_hull_meV_per_atom": 0, "magnetic_order_without_4f_moments": "none"}, "notes_on_the_results": {"notes": ["The level (+3/+1) takes more than one electron at once (negative U), and there the charge +2 lies 0.32 eV higher. The level (+1/−1) takes more than one electron at once (negative U), and there the charge 0 lies 0.34 eV higher.", "At a charge of −1, it has 4 Sm at 2.60 Å, 3 F at 2.82 Å and 3 O at 2.94 to 2.97 Å, where F had 4 Sm at 2.49 Å, 3 F at 2.66 Å and 3 O at 2.79 Å. At a charge of +1, it has 1 O at 1.73 Å, 2 F at 2.61 to 2.65 Å and 2 Sm at 2.62 Å, where F had 4 Sm at 2.49 Å, 3 F at 2.66 Å and 3 O at 2.79 Å (of which 2 Sm are now 3.05 to 4.28 Å away, 2 O are now 3.87 Å away and 1 F is now 3.99 Å away), and lies 1.8 Å off the site. At a charge of +3, it has 2 O at 1.63 Å, 1 Sm at 2.61 Å and 1 F at 2.84 Å, where F had 4 Sm at 2.49 Å, 3 F at 2.66 Å and 3 O at 2.79 Å (of which 3 Sm are now 2.75 to 2.91 Å away, 1 O is now 3.00 Å away and 2 F are now 2.86 to 2.89 Å away), and lies 0.5 Å off the site, and one O atom has moved 1.0 Å towards the defect's site.", "At a charge of 0 the defect can capture an electron from the conduction-band bottom, which frees 4.24 eV. The atoms then move, by 3.0 amu^½ Å in mass-weighted distance, and give 1.20 eV to phonons, so the emission peaks at 3.04 eV. Of that relaxation, 0.40 eV is the correction for the cell's size, mostly for the ions' polarisation beyond it. The motion and its forces are only those within the cell. By the forces that set off that motion, the phonons' mean energy is 48 meV, and so the Huang–Rhys factor is 25. That makes the band 0.57 eV wide at half its height in the cold, and 0.66 eV at 300 K. The two states' parabolas cross 1.9 eV up, which is the classical barrier to capture without light. Any error in HSE06's gap passes into these energies. This capture is at the level (0/−1), 2.00 eV above the valence-band top and 4.24 eV below the conduction-band bottom. That isn't among the levels above, since the state at a charge of 0 misses being stable by 0.34 eV where it comes nearest. In that state, with one unpaired electron and 83% of the atoms' spin on one S and one O, it has 4 Sm at 2.62 to 2.72 Å, 3 O at 2.63 to 2.98 Å and 3 F at 2.77 to 2.81 Å, where F had 4 Sm at 2.49 Å, 3 F at 2.66 Å and 3 O at 2.79 Å. Stiff modes rule the phonons' mean energy, so the Huang–Rhys factor is a lower bound. The electron is taken from its band's edge, though by this method it first traps itself in this crystal, by perhaps 0.60 eV, which would lower the zero-phonon line by as much. In our tests in GaN, this method's emission peaks were 0.15 to 0.9 eV too low.", "F₂ and O₂ are taken as no richer than at 1000 K and 1 bar, and all else is at 0 K. With the Fermi level less than 0.66 eV above the valence-band top, or less than 0.57 eV below the conduction-band bottom, its energy is below zero, so it would form until it had pushed the Fermi level back.", "The size correction reaches 1.6 eV, so the energy at a charge of +3 is less sure. No charge more positive than +3 was calculated, though it may reach one, so a level may be missing, and the formation energy too high. Only the nearest neighbours are listed, so longer bonds may be left out. HSE06 often makes so wide a gap too narrow, by a few tenths of an eV or, in the widest, by over 2 eV, so levels may lie further from one edge or both than is given, and one just inside the true gap may be missed. The edges' error also passes into the formation energies of charged states, and of those with a shallow or localised carrier."]}, "run_times": {"this_property": ["Our DFT code, r²SCAN single point (6 atoms, 108 k-points): 3 s on 4 vCPUs (Intel Xeon 6975P-C).", "Our DFT code, HSE06 single point with band energies (6 atoms, 64 k-points, bands at 2 k-points): 18 s on 16 vCPUs (Intel Xeon).", "Our DFT code, r²SCAN single point with band energies (6 atoms, 256 k-points, bands at 4 k-points): 9 s on 4 vCPUs (Intel Xeon Platinum 8259CL).", "Our DFT code, r²SCAN DFPT Γ-point phonons, permittivity and Born charges with their ground state (6 atoms, 108 k-points): 70 s on 4 vCPUs (AMD EPYC).", "pydefect, finite-size charge corrections, 20 runs: 1 to 3 s each on 4 vCPUs, summing to 40 s.", "Its runs, timed or not, include those on the perfect crystal, and any on an element, but not those behind its hull of competing phases."]}}